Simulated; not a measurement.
{"formula": "Ag4Te3S8", "space_group": "R-3m", "property": "relaxed structure and formation energy", "method": {"name": "r²SCAN", "program": "dft", "known_error": "On compounds other than oxides and halides in our tests, it missed measured formation enthalpies by 0.06 eV per atom and volumes by 1.6% on average. Its competing phases and elements may have used any of our builds. Put on one zero, their energies agreed within 0.13 meV per atom in nine of ten, but about one magnetic run in fifty ended in another state."}, "notes": ["A learned potential took the relaxation's first steps, and DFT finished it. No distortion of lower symmetry was looked for, except any that an order of spins or orbitals brings, so the crystal may be unstable against one.", "The values with spin–orbit coupling rest on a further run, with no atom moved. All the others leave it out.", "The hull is built from a list of measured and predicted phases of these elements, in the same method. Most of those were relaxed by a learned potential and then loosely by DFT, which in a few left the potential's cell as it was.", "In our tests the cohesive energies of 22 transition metals missed by 0.4 eV per atom on average, and a compound carries its elements' errors in proportion.", "The states at the Fermi level are averaged over about 0.1 eV.", "A label such as Ag1 counts that element's sites, in the structure's order.", "The formation energy is relative to fcc Ag, trigonal Te and orthorhombic S₈.", "Our list of phases has no other structure of this formula, so none was compared.", "r²SCAN puts Cu's and Ag's filled d levels too high, so such a compound's gap is typically 0.6 to 1.1 eV too narrow, and can close."], "structure": {"cell": {"a": 7.766, "c": 20.049}, "sites": [["Ag", "3a", 0, 0, 0], ["Ag", "3b", 0, 0, 0.5], ["Ag", "6c", 0, 0, 0.3644], ["Te", "9d", 0.5, 0, 0.5], ["S", "6c", 0, 0, 0.2425], ["S", "18h", 0.1569, 0.8431, 0.0881]], "relaxed_in": "r²SCAN", "before_relaxation": {"source": "a calculated one from the Alexandria database", "space_group": "R-3m", "cell": {"a": 7.814, "c": 20.162}, "sites": [["Ag", "3a", 0, 0, 0], ["Ag", "3b", 0, 0, 0.5], ["Ag", "6c", 0, 0, 0.3638], ["Te", "9d", 0.5, 0, 0.5], ["S", "6c", 0, 0, 0.2418], ["S", "18h", 0.1564, 0.8436, 0.0882]]}}, "values": {"formation_energy_eV_per_atom": 0.046, "energy_above_hull_meV_per_atom": 117, "cohesive_energy_eV_per_atom": 2.75, "band_gap_eV": 0.0, "states_at_fermi_level_per_eV_per_atom": 0.13, "unenhanced_sommerfeld_coefficient_mJ_per_K2_per_mol_of_atoms": 0.32, "density_g_per_cm3": 5.09, "volume_Å3_per_atom": 23.27, "magnetic_order": "none", "formation_energy_with_spin_orbit_eV_per_atom": 0.054, "band_gap_with_spin_orbit_eV": 0.0, "states_at_fermi_level_with_spin_orbit_per_eV_per_atom": 0.15, "dimensions_of_bonding": 3, "is_polar": false, "nearest_neighbours_Å": {"Ag–S": 2.44, "Te–S": 2.69, "Ag–Ag": 2.72}, "neighbours": {"Ag1": "6 S at 2.75 Å [AgS₆ octahedron, angles 83 to 97°]", "Ag2": "2 Ag at 2.72 Å and 6 S at 2.85 Å [AgS₆ octahedron]", "Ag3": "4 S (1 at 2.44 and 3 at 2.63 Å) and 1 Ag at 2.72 Å [AgS₄ tetrahedron, angles 103 to 116°]", "Te": "6 S (4 at 2.69 and 2 at 2.71 Å) [TeS₆ octahedron, angles 86 to 94°]", "S1": "1 Ag at 2.44 Å and 3 Te at 2.71 Å", "S2": "3 Ag (1 at 2.63, 1 at 2.75 and 1 at 2.85 Å) and 2 Te at 2.69 Å"}, "lowest_mixture_of_other_formulas": [{"formula": "Ag2TeS3", "space_group": "Cc", "share_of_atoms": 0.8, "formation_energy_eV_per_atom": -0.09, "structure_is_from": "the Materials Project"}, {"formula": "S", "share_of_atoms": 0.133}, {"formula": "Te", "share_of_atoms": 0.067}], "energy_above_that_mixture_meV_per_atom": 117}, "notes_on_the_results": {"notes": ["Through its 6 S, Ag1 shares edges with 6 Te, and corners with 12 Ag (Ag–S–Ag 114 to 174°). Through its 6 S, Ag2 shares faces with 2 Ag, edges with 6 Te, and corners with 6 Ag (Ag–S–Ag 174°). Through its 4 S, Ag3 shares a face with 1 Ag, and corners with 3 Ag (Ag–S–Ag 114°) and 9 Te. Through its 6 S, Te shares edges with 4 Ag and 4 Te, and corners with 6 Ag.", "No lower state came from starting with parallel spins.", "It has no gap, as the valence and conduction bands overlap, by at least 0.51 eV.", "With spin–orbit coupling it has no gap, as the valence and conduction bands overlap by at least 0.52 eV. Without it there is none, as they overlap by at least 0.51 eV. The two overlaps come from different k-points, so a change in them needn't all be the coupling's."]}, "run_times": {"relaxation_and_ground_state": ["The learned potential PET-MAD, first guess at the structure, which DFT may not use (15 atoms): 17 s on 4 vCPUs (AMD EPYC).", "r²SCAN single point, 4 runs (15 atoms): from 11 s (98 k-points, light settings) to 18 s (98 k-points, spin-polarised, light settings) on 4 vCPUs (AMD EPYC), summing to 62 s.", "r²SCAN single point (15 atoms, 320 k-points): 9 s on 16 vCPUs (AMD EPYC).", "r²SCAN relaxation (15 atoms, 5×5×5 k-mesh, 5 steps): 11 s on 16 vCPUs (AMD EPYC).", "r²SCAN single point with band energies, 2 runs (15 atoms, 5×5×5 k-mesh): 12 s (bands at 90 k-points) and 20 s (bands at 247 k-points) on 16 vCPUs (AMD EPYC).", "r²SCAN single point with band energies, 2 runs (15 atoms, 5×5×5 k-mesh): 18 s (bands at 7 k-points) and 19 s (bands at 13 k-points) on 4 vCPUs (AMD EPYC).", "r²SCAN single point with density of states (15 atoms, 4×4×4 k-mesh, 8×8×8 k-mesh for the density of states): 13 s on 16 vCPUs (AMD EPYC).", "r²SCAN+SOC single point with density of states (15 atoms, 4×4×4 k-mesh, 8×8×8 k-mesh for the density of states): 27 s on 16 vCPUs (AMD EPYC).", "r²SCAN+SOC single point with band energies (15 atoms, 4×4×4 k-mesh, bands at 10 k-points): 15 s on 16 vCPUs (AMD EPYC).", "Together these used 36 vCPU-minutes."]}}